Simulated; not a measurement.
{"formula": "Ba5ZnAl5", "space_group": "P-6m2", "property": "magnetic ground state among collinear orders", "method": {"name": "r²SCAN", "program": "dft", "known_error": "On metals with no moment on V to Ni or in an f shell in our tests, it told rightly whether a magnet has a net moment or is an antiferromagnet in 4 of 7, gave moments to 7 of 18 that have no magnetic order, and made weak magnets' moments several times too large. Its competing phases and elements may have used any of our builds. Put on one zero, their energies agreed within 0.13 meV per atom in nine of ten, but about one magnetic run in fifty ended in another state."}, "notes": ["The moments are spins alone, and a site's is that within a sphere whose radius is about 0.4 of its atom's shortest bond.", "A label such as Ba1 counts that element's sites, in the structure's order.", "r²SCAN can give a metal moments that are too large, or that the real one lacks, and can choose the wrong order."], "caution": "Some of these results are doubtful; see the notes after them.", "structure": {"cell": {"a": 6.044, "c": 11.343}, "sites": [["Ba", "1a", 0, 0, 0], ["Ba", "2h", "1/3", "2/3", 0.3288], ["Ba", "2i", "2/3", "1/3", 0.2129], ["Zn", "1c", "1/3", "2/3", 0], ["Al", "2g", 0, 0, 0.323], ["Al", "3k", 0.8239, 0.1761, 0.5]], "relaxed_in": "r²SCAN", "starting_structure": "a calculated one, made by putting other elements into a structure from the Materials Project or the Crystallography Open Database and relaxing it with the learned potential PET-OMat"}, "values": {"magnetic_order": "antiferromagnetic", "kind_of_order_is_decided_in_this_method": true, "net_moment_μB_per_formula_unit": 0.0, "site_moments_μB": {"Ba1": [0.06, -0.06], "Zn": [0.35, -0.35]}, "list_of_orders": [{"order": "the ground state's order (spins opposed in 2/3 of the Zn–Zn pairs at 6.05 Å and all at 11.33 Å)", "energy_meV_per_magnetic_atom": -54}, {"order": "spins opposed in 2/3 of the Zn–Zn pairs at 6.05 Å and none at 11.33 Å", "energy_meV_per_magnetic_atom": -53}, {"order": "spins opposed in none of the Zn–Zn pairs at 6.05 Å and all at 11.33 Å (0.2 μB on Zn)", "energy_meV_per_magnetic_atom": -6.2}, {"order": "parallel spins", "energy_meV_per_magnetic_atom": 0}]}, "ground_state": {"method": "r²SCAN", "program": "dft", "energy_above_hull_meV_per_atom": 14}, "notes_on_the_results": {"notes": ["By their coarse meshes of k-points, the list's energies can be several meV off.", "Spins are opposed in 2/3 of the Zn–Zn pairs at 6.04 Å. The spins form alternating (101) layers, 4.8 Å apart.", "This is the lowest state found from five collinear starts. The list's distances and energies, per Zn, are from rougher runs with fewer k-points, on the structure relaxed from parallel spins. With the two compared states relaxed and with the full k-points, this state lies 52 meV per Zn below the state without moments. The list leaves out the state without moments, which lies at +9.4.", "In its magnetic order, a distortion shifts atoms by up to 0.01 Å, which is averaged out in the structure that is given."]}}